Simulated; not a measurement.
{"formula": "Cu3(PO4)2", "space_group": "P2_1/c", "property": "Bader charges", "method": {"name": "r²SCAN+U (U = 3 eV on Cu), with Bader's analysis of the density", "program": "our DFT code", "known_error": "In our tests on over 100 crystals, our DFT code's and VASP's mean charges of an element differed by 0.01 e in the median, and by about 0.3 e at most, in perchlorates, where our DFT code's match a calculation with all the electrons."}, "notes": ["A Bader charge is not an oxidation state: in a salt it's usually smaller, and in an alloy it also counts how the atoms share the space.", "Our own script averages the atoms' charges, and gives any maximum of the density on a bond between two like atoms of a non-metal or metalloid to those atoms.", "The remaining notes are on the crystal's structure and ground state.", "In our tests on ten oxides and oxychlorides of divalent Cu, the gap in r²SCAN with a U missed measured ones by 0.4 eV on average, and was from 1.0 too narrow to 0.4 too wide.", "r²SCAN+U can choose the wrong magnetic order, or give one to a crystal that really has none."], "caution": "The crystal's structure or ground state is in some doubt; see the notes after the results.", "structure": {"cell": {"a": 5.244, "b": 11.342, "c": 4.952, "beta": 111.72}, "sites": [["Cu", "2a", 0, 0, 0], ["Cu", "4e", 0.3691, 0.1577, 0.7397], ["P", "4e", 0.2439, 0.6166, 0.1123], ["O", "4e", 0.0142, 0.1847, 0.4228], ["O", "4e", 0.2394, -0.0001, 0.7816], ["O", "4e", 0.2792, 0.5841, 0.8245], ["O", "4e", 0.5052, 0.6836, 0.3093]], "relaxed_in": "r²SCAN+U (U = 3 eV on Cu)", "starting_structure": "a guess, made by putting other elements into another crystal's structure, and relaxing or resizing it with learned potentials"}, "values": {"mean_charges_e": {"Cu": 1.32, "P": 3.87, "O": -1.46}, "mean_basin_volumes_Å3": {"Cu": 10.0, "P": 2.8, "O": 12.7}}, "ground_state": {"method": "r²SCAN+U", "program": "our DFT code", "energy_above_hull_meV_per_atom": 6, "magnetic_order": "antiferromagnetic", "kind_of_order_is_decided_in_this_method": false}, "notes_on_the_results": {"notes": ["The remaining notes are on the crystal's structure and ground state.", "The crystal lies 6 meV per atom above another structure of this formula, one from the Materials Project in space group P-1.", "The magnetic order is undecided, since the lowest states are too close to rank with confidence.", "The gap depends on the order: in r²SCAN+U and on the same k-points, another state, with a net moment of 1.0 μB per formula unit, has a gap that is 0.16 eV narrower."]}, "run_times": {"this_property": ["Our DFT code, r²SCAN+U single point with Bader charges (26 atoms, 140 k-points, spin-polarised): 84 s on 16 vCPUs (AMD EPYC)."]}}